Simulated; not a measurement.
{"formula": "Cs2FeCuH6", "space_group": "P-3m1", "property": "magnetocrystalline anisotropy and orbital moments", "method": {"name": "r²SCAN with spin–orbit coupling, by second variation with a local stand-in for r²SCAN's exchange–correlation kernel in the spins' response", "program": "dft", "known_error": "Our tests hardly cover such a crystal, and so don't give its error."}, "notes": ["These values belong to the calculated collinear order, which may well not be the real one, and another order would have others.", "Orbital moments are means over a site's atoms, within atomic spheres, in second variation, and positive where parallel to the atom's spin.", "The finest k-mesh has 360 points, with 174 empty bands and a smearing of 0.05 eV.", "The anisotropy is for 0 K, and includes the dipolar energy. We haven't tested the orbital moments against measurements.", "The remaining notes are on the crystal's structure and ground state.", "r²SCAN can choose the wrong magnetic order, or give one to a crystal that really has none.", "r²SCAN puts the magnetic metals Cr, Fe and Co too low in energy beside many of their compounds, so this crystal's energy above the hull may be too high."], "caution": "Some of these results are doubtful; see the notes after them.", "values": {"anisotropy_constant_MJ_per_m3": 0.054, "anisotropy_energy_meV_per_magnetic_atom": 0.053, "easy_axis": "[0.50 1 0.96]", "hard_axis": "[−0.38 −0.75 1]", "direction_is_clear_of_the_known_error": null, "orbital_moments_μB": {"spins along [0.50 1 0.96]": {"Fe": 0.029}, "spins along a": {"Fe": 0.009}}}, "structure": {"cell": {"a": 6.203, "c": 4.741}, "sites": [["Cs", "2d", "1/3", "2/3", 0.2741], ["Fe", "1a", 0, 0, 0], ["Cu", "1b", 0, 0, 0.5], ["H", "6i", 0.1182, 0.8818, 0.7859]], "relaxed_in": "r²SCAN", "starting_structure": "a calculated one, made by putting other elements into a structure from the Materials Project or the Crystallography Open Database and relaxing it with the learned potential PET-OMat"}, "ground_state": {"method": "r²SCAN", "program": "dft", "energy_above_hull_meV_per_atom": 15, "magnetic_order": "antiferromagnetic"}, "notes_on_the_results": {"notes": ["In the calculated order, spins are opposed in all of the Fe–Fe pairs at 4.74 Å and in 2/3 at 6.20 Å. The real crystal's pattern can be another.", "These values may be far off, even in sign, since it is an insulator whose Fe has 3 of one spin's d orbitals, and 2 of the other's, over 80% full.", "Spin–orbit coupling is added to the collinear state by second variation. In r²SCAN the spin moments within atomic spheres are Fe ±0.97 μB. Without spin–orbit coupling, and on a rough k-mesh, the gap is about 1.0 eV.", "The easiest direction comes out as [0.50 1 0.96]. Spins along a cost 0.053 meV per magnetic atom more, and along [−0.38 −0.75 1], the hardest, 0.102. The barrier between the first two is K = 0.054 MJ/m³. In our tests on insulators semilocal functionals have missed by as much as this K, so which direction is easiest is in some doubt. The order has less symmetry than the crystal, and this is for the domain whose spins are reversed by the shortest step along [110] and kept by that along a.", "In meV per magnetic atom, the energy along a less that along [0.50 1 0.96] is made of +0.054 from spin–orbit coupling in second variation and −0.001 from the dipolar fields of every atom's moment, an anion's too (without a sample's shape). Half the change in each element's spin–orbit energy is Cs +0.010, Fe +0.069, Cu −0.022, H +0.000. That splits what two elements cause together equally between them, and would add up to the first part if second order were exact.", "The DFT code's own check of how the spins respond is poor here, so second variation may be far off a self-consistent result.", "The remaining notes are on the crystal's structure and ground state.", "In its magnetic order, a distortion strains the crystal by up to 0.4% and shifts atoms by up to 0.04 Å, which is averaged out in the structure that is given.", "Without a U, the gap in r²SCAN of a compound with moments on an open d shell can be several times too narrow."]}, "run_times": {"this_property": ["r²SCAN single point with force-theorem magnetic anisotropy, 2 runs (20 atoms, 45 k-points, spin-polarised): 48 s and 2.6 min (360-point k-mesh for the non-self-consistent bands) on 16 vCPUs (Intel Xeon).", "pymatgen, Ewald sums of magnetic dipoles: 1 s on 4 vCPUs (AMD EPYC).", "Together these used 55 vCPU-minutes."]}}